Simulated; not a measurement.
{"formula": "Cu2AlCrO4", "space_group": "P-3m1", "property": "dielectric response", "method": {"name": "r²SCAN+U (U = 1 eV on Cr) finite displacements for the vibrations and the Born charges, by forces and Berry phases, and HSE06 perturbation theory for the electronic permittivity, at 0 K, in its magnetic order and averaged over that order's domains", "program": "dft", "known_error": "In our tests of this method on magnetic insulators in which HSE06 gave a value, most of them with a U, the electronic permittivity was typically 5% from the measured one (12 crystals, whose mean errors reached 10%), and the static one typically 7% (15, many measured at room temperature, whose mean errors reached 21%)."}, "notes": ["Perturbation theory here doesn't take r²SCAN with spin, so the electronic permittivity is HSE06's, on the same structure.", "The indices and the reflectance, at normal incidence, hold well below the gap and above the vibrations, and the polarisability is by Clausius and Mossotti's relation. A single permittivity is a mean over directions, and the single index and the reflectance follow from the mean electronic permittivity. The principal indices are listed lowest first, and the birefringence is their spread.", "Tensors have x along a and y in the plane of a and b, and a Born tensor is that of the atom at its site's listed position, with a row for each direction of the field. An element's sites are numbered in the structure's order.", "The listed frequencies are harmonic, at Γ and transverse, with each degenerate set given once. Stability away from Γ wasn't calculated.", "The remaining notes are on the crystal's structure and ground state.", "r²SCAN binds monovalent Cu in oxides too weakly against divalent Cu and the metal, by about 0.1 eV for each Cu atom in our test against measurement. So it makes Cu₂O unstable against CuO and Cu, though the real one is stable.", "In our tests on oxides, the gap in r²SCAN with a U missed measured ones by 0.5 eV on average, and was about as often too wide as too narrow.", "r²SCAN+U can choose the wrong magnetic order, or give one to a crystal that really has none."], "caution": "The crystal's structure or ground state is in some doubt; see the notes after the results.", "structure": {"cell": {"a": 2.9, "c": 11.388}, "sites": [["Cu", "2d", "1/3", "2/3", 0.2467], ["Al", "1a", 0, 0, 0], ["Cr", "1b", 0, 0, 0.5], ["O", "2d", "1/3", "2/3", 0.0833], ["O", "2d", "1/3", "2/3", 0.4082]], "relaxed_in": "r²SCAN+U (U = 1 eV on Cr)", "starting_structure": "a calculated one from the Open Quantum Materials Database"}, "values": {"static_permittivity": 8.48, "electronic_permittivity": 5.1, "ionic_permittivity": 3.38, "refractive_index": 2.26, "principal_refractive_indices": [2.072, 2.346, 2.346], "birefringence": 0.275, "reflectance_below_the_gap": 0.149, "electronic_polarisability_Å3_per_formula_unit": 11.4, "static_permittivity_tensor": [[9.55, 0, 0], [0, 9.55, 0], [0, 0, 6.35]], "electronic_permittivity_tensor": [[5.5, 0, 0], [0, 5.5, 0], [0, 0, 4.29]], "born_charges_e": [{"site": "Cu", "mean": 0.99, "tensor": [[0.72, 0, 0], [0, 0.72, 0], [0, 0, 1.52]]}, {"site": "Al", "mean": 3.25, "tensor": [[3.12, 0, 0], [0, 3.12, 0], [0, 0, 3.49]]}, {"site": "Cr", "mean": 2.93, "tensor": [[3.55, 0, 0], [0, 3.55, 0], [0, 0, 1.69]]}, {"site": "O1", "mean": -2.17, "tensor": [[-1.94, 0, 0], [0, -1.94, 0], [0, 0, -2.63]]}, {"site": "O2", "mean": -1.91, "tensor": [[-2.12, 0, 0], [0, -2.12, 0], [0, 0, -1.48]]}], "infrared_active_frequencies_cm-1": [67, 152, 294, 432, 470, 522, 695, 782], "permittivity_that_each_adds": [0.0, 0.08, 0.0, 0.0, 1.18, 1.43, 0.61, 0.07], "other_optical_frequencies_cm-1": [109, 261, 422, 476, 726, 786], "highest_polar_longitudinal_frequency_cm-1": 866}, "ground_state": {"method": "r²SCAN+U", "program": "dft", "energy_above_hull_meV_per_atom": 9, "magnetic_order": "antiferromagnetic"}, "notes_on_the_results": {"notes": ["Of the 3.38 that the ions add to the mean permittivity, 1.43 comes from the vibration at 522 cm⁻¹ (kinetic energy 66% O and 34% Cr), 1.18 from that at 470 cm⁻¹ (50% O and 49% Al) and 0.61 from that at 695 cm⁻¹ (72% O and 13% Al). The polar vibrations' mean frequency, weighted by what each adds and taken over inverse squares, is 524 cm⁻¹. That leaves out those under 470 cm⁻¹, which together add only 0.08.", "The lowest optical vibration's kinetic energy is 43% O, 34% Cr and 22% Al, and the highest one's 92% O.", "The structure's symmetry forbids piezoelectricity.", "For comparison, the crystal was relaxed again and calculated wholly in PBEsol, with a U of 2.8 eV on Cr. Its volume there is 0.4% smaller. Its gap on the k-mesh is then 2.06 eV. That gives a mean electronic permittivity of 6.65 and a static one of 10.0, with the lowest vibration at 66 cm⁻¹. That relaxation, and any run in PBEsol with phonons or Berry phases, count in this record's times, but not in its values.", "The remaining notes are on the crystal's structure and ground state.", "A non-collinear magnetic order, of which none was calculated, is likely to be lower.", "In its magnetic order, a distortion strains the crystal by up to 0.2% and shifts atoms by up to 0.02 Å, which is averaged out in the structure that is given."]}, "run_times": {"this_property": ["r²SCAN+U finite-difference Γ-point phonons with their ground state (32 atoms, 48 k-points, spin-polarised): 8.9 min on 16 vCPUs (AMD EPYC).", "r²SCAN+U single point with Berry-phase polarisation, 25 runs (32 atoms, 150 k-points, spin-polarised): 24 s to 3.4 min each on 16 vCPUs, summing to 45 min.", "HSE06 single point (32 atoms, 12 k-points, spin-polarised): 48 s on 16 vCPUs (Intel Xeon).", "HSE06 DFPT permittivity and Born charges with their ground state (32 atoms, 12 k-points, further k-points of its own for the field's response, spin-polarised): 13 min on 32 vCPUs (Intel Xeon).", "PBEsol+U single point (32 atoms, 35 k-points, spin-polarised): 17 s on 4 vCPUs (AMD EPYC).", "PBEsol+U single point (32 atoms, 120 k-points, spin-polarised): 26 s on 16 vCPUs (AMD EPYC).", "PBEsol+U relaxation (32 atoms, 35 k-points, spin-polarised, 6 steps): 17 s on 16 vCPUs (AMD EPYC).", "PBEsol+U single point with band energies, 3 runs (32 atoms, 120 k-points, spin-polarised): from 24 s (bands at 17 k-points) to 56 s (bands at 80 k-points) on 16 vCPUs (AMD EPYC), summing to 2.0 min.", "PBEsol+U DFPT Γ-point phonons, permittivity and Born charges with their ground state (32 atoms, 48 k-points, further k-points of its own for the field's response, spin-polarised): 8.4 min on 16 vCPUs (Intel Xeon).", "Together these used 25 vCPU-hours."]}}